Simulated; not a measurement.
{"formula": "CrN", "space_group": "P6_3/mmc", "property": "quasiparticle band gap", "method": {"name": "G₀W₀ from r²SCAN, without phonons or spin–orbit coupling, but for the values that name the coupling", "program": "VASP 6.6.1", "known_error": "In our tests on 16 magnetic insulators of 3d metals, G₀W₀ from r²SCAN missed the measured gap, mostly an optical one, by 0.35 eV on average and by 1.1 at worst, and was usually too narrow."}, "notes": ["Whether the gap is direct is judged in the zone of the magnetic cell, which is 4 times as large as the crystal's primitive cell and folds its bands.", "VASP gives the quasiparticle levels, in the ground state's magnetic order, and our own scripts extrapolate them in k-points and basis and interpolate them between k-points.", "The remaining notes are on the crystal's structure and ground state.", "r²SCAN can choose the wrong magnetic order, or give one to a crystal that really has none."], "caution": "Some of these results are doubtful; see the notes after them.", "structure": {"cell": {"a": 2.863, "c": 4.983}, "sites": [["Cr", "2a", 0, 0, 0], ["N", "2c", "1/3", "2/3", 0.25]], "relaxed_in": "r²SCAN", "starting_structure": "a calculated one from the Open Quantum Materials Database"}, "values": {"band_gap_eV": 1.47, "gap_type": "indirect, but nearly direct", "least_direct_gap_eV": 1.5, "numerical_error_eV": 0.09, "band_gap_with_spin_orbit_eV": 1.47, "band_gap_in_r²SCAN_eV": 1.25, "quasiparticle_weight_at_valence_top": 0.69, "quasiparticle_weight_at_conduction_bottom": 0.69}, "ground_state": {"method": "r²SCAN", "program": "our DFT code", "energy_above_hull_meV_per_atom": 22, "band_gap_eV": 1.25, "magnetic_order": "antiferromagnetic"}, "notes_on_the_results": {"notes": ["Other k-points, in another valley or along a flat band, lie so near an edge in energy that whether the gap is direct is too close to tell.", "In r²SCAN the valence-band top lies elsewhere.", "By their charge within the atoms' spheres, at the nearest k-points that were calculated, the states at the top are 79% Cr d and 11% N p, and those at the bottom 83% Cr d. In these runs r²SCAN's own gap is 1.25 eV, and these two states lie 1.32 eV apart in it. The electrons' permittivity ε∞, in the RPA on r²SCAN's orbitals, is 16.4 on the finest mesh, and 18.5 on the one before. The quasiparticles' weights Z are 0.69 at the top and 0.69 at the bottom.", "Convergence: meshes of 4 and 16 k-points, with the screening and the empty bands cut off at 100 eV, put the two edge states 1.75 eV apart. Extrapolating the mesh changes that by 0.00 eV, and extrapolating the basis by −0.29 eV. These steps are numerical, and only their sum is G₀W₀'s gap. The basis's effect was found on a coarse mesh, with cutoffs of up to 380 eV, and carried to these states by a fit on their orbitals. The gap's numerical error is about ±0.09 eV, mostly from the basis.", "With spin–orbit coupling and the spins along c, the gap is 1.47 eV. The shifts are those of like states in PBEsol+U, at the edges' k-points and others near them in energy. They are found in a fixed potential, so any reordering of the d orbitals is left out. Self-consistent r²SCAN+U was tried first, but didn't finish, or didn't reach this state or find its like levels.", "The remaining notes are on the crystal's structure and ground state.", "The crystal lies 22 meV per atom above another structure of this formula, a measured one (COD 9016422) in space group Fm-3m.", "A non-collinear magnetic order, of which none was calculated, is likely to be lower.", "In its magnetic order, a distortion strains the crystal by up to 0.7% and shifts atoms by up to 0.06 Å, which is averaged out in the structure that is given."]}, "run_times": {"this_property": ["Our DFT code, r²SCAN single point with band energies (16 atoms, 256 k-points, bands at 1 k-point, spin-polarised): 9 s on 16 vCPUs (Intel Xeon)."]}}